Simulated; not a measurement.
{"formula": "Hf2ZrC3", "space_group": "P-3m1", "property": "surface energy and work function", "of": {"face": "(1 0 -1 0)", "termination": "C (out of HfC), with Hf (out of HfC) at 0.95 Å and ZrC at 1.90 Å beneath it as cut"}, "method": {"name": "r²SCAN on a slab", "program": "dft", "known_error": "In our r²SCAN tests, work functions were 0.2 eV too low on average and up to 0.7 (37 faces of 16 crystals), and five elements' mean surface energies within 21% of measurement; compounds' are untested."}, "notes": ["The surface stress is rough: in our test on one face of a metal, it went from 0.8 to 1.9 N/m with the mesh and the thickness.", "The cut isn't flat, but goes round some atoms.", "The cut breaks 15.0 Hf–C (2.32 to 2.33 Å) and 15.0 Zr–C (2.35 Å) bonds per nm², for the two new faces together.", "The slab is bare and stoichiometric. A learned potential (PET-OMat) chose its cut and starting positions, from which r²SCAN relaxed it. A reconstruction may have been missed, and no other thickness was tried.", "The values leave out spin–orbit coupling."], "values": {"surface_energy_J_per_m2": 3.62, "work_function_eV": 4.96, "tensile_surface_stress_averaged_over_directions_N_per_m": -0.4, "outer_atoms_move_out_from_slab_middle_A": {"C": -0.3}}, "structure": {"cell": {"a": 3.298, "c": 8.08}, "sites": [["Hf", "2d", "1/3", "2/3", 0.3346], ["Zr", "1a", 0, 0, 0], ["C", "1b", 0, 0, 0.5], ["C", "2d", "1/3", "2/3", 0.8301]], "relaxed_in": "r²SCAN", "starting_structure": "a calculated one from the Open Quantum Materials Database", "slab": {"atoms": 30, "thickness_A": 14.3, "surface_cell": {"a": 3.3, "b": 8.08, "gamma": 90.0}}}, "ground_state": {"method": "r²SCAN", "program": "dft", "energy_above_hull_meV_per_atom": 3, "magnetic_order": "none"}, "notes_on_the_results": {"notes": ["Another cut of this face gives 3.48 J/m²."]}, "run_times": {"this_property": ["The learned potential PET-OMat, first guess at the structure, which DFT may not use (6 atoms): 12 s on 4 vCPUs (AMD EPYC).", "The learned potential PET-OMat, screening and relaxations of candidate slabs, 3 runs (at most 112 atoms): from 30 s (1 face) to 2.2 min (14 faces) on 16 vCPUs (AMD EPYC), summing to 3.4 min.", "r²SCAN relaxation in a fixed cell (30 atoms, 44 k-points, cell with vacuum, 4 steps): 30 s on 16 vCPUs (AMD EPYC).", "r²SCAN single point (30 atoms, 102 k-points, cell with vacuum): 64 s on 16 vCPUs (Intel Xeon).", "r²SCAN single point (6 atoms, 2,856 k-points): 2.5 min on 4 vCPUs (Intel Xeon Platinum 8259CL).", "r²SCAN relaxation in a fixed cell, 3 runs (cell with vacuum): from 36 s (24 atoms, 77 k-points, 6 steps) to 2.0 min (60 atoms, 30 k-points, 6 steps) on 16 vCPUs (AMD EPYC), summing to 3.2 min.", "r²SCAN single point, 5 runs: from 39 s (24 atoms, 170 k-points, cell with vacuum) to 2.4 min (60 atoms, 63 k-points, cell with vacuum) on 16 vCPUs, summing to 5.7 min.", "r²SCAN single point (6 atoms, 2,737 k-points): 81 s on 4 vCPUs (AMD EPYC).", "Together these used 4.0 vCPU-hours.", "These runs were for 4 cuts of its faces together."]}}